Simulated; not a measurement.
{"formula": "ZnMn(SeO4)2", "space_group": "I-4m2", "property": "magnetocrystalline anisotropy and orbital moments", "method": {"name": "r²SCAN with spin–orbit coupling, in the projected form, by second variation", "program": "dft", "known_error": "On insulators with first-row d³ or high-spin d⁵ ions in our tests, it missed the measured anisotropy by up to 0.35 meV per magnetic atom. On eight of those in the DFT code, second variation missed by up to 0.13 meV, which was half of that crystal's measured value, and gave the wrong sign for one with a tiny anisotropy. r²SCAN has no unique form for spins that can tilt. On 60 random magnets with small cells, in the DFT code but with older PAW data and coarser k-meshes, the spin–orbit part in its multicollinear form, which we trust less, differed from the projected form's by a median of 21%, and had the other sign for 6. In the projected form, second variation came within 10% of self-consistent runs for 56 of the 58 of those that had both."}, "notes": ["These values belong to the calculated collinear order, which may well not be the real one, and another order would have others.", "Spin–orbit coupling is added to the collinear state by second variation. In r²SCAN the spin moments within atomic spheres are Mn ±4.30 μB. This calculation leaves out the U, so its moments and gap differ from the ground state's. Without spin–orbit coupling, and on a rough k-mesh, the gap is about 1.8 eV.", "The anisotropy is for 0 K, and includes the dipolar energy.", "The remaining notes are on the crystal's structure and ground state.", "In our tests on oxides of divalent Mn or Ni, the gap in r²SCAN with a U was mostly too narrow, by up to 1.8 eV.", "r²SCAN+U can choose the wrong magnetic order, or give one to a crystal that really has none."], "values": {"anisotropy_constant_MJ_per_m3": 0.012, "anisotropy_energy_meV_per_magnetic_atom": 0.011, "easy_axis": "c", "hard_axis": "[1 −1 0]", "direction_is_clear_of_the_known_error": false}, "structure": {"cell": {"a": 6.844, "c": 6.066}, "sites": [["Zn", "2a", 0, 0, 0], ["Mn", "2c", 0, 0.5, 0.25], ["Se", "2b", 0, 0, 0.5], ["Se", "2d", 0, 0.5, 0.75], ["O", "8i", 0.1837, 0, 0.6757], ["O", "8i", 0.314, 0, 0.077]], "relaxed_in": "r²SCAN+U (U = 1.7 eV on Mn)", "starting_structure": "a calculated one from the Alexandria database"}, "ground_state": {"method": "r²SCAN+U", "program": "dft", "energy_above_hull_meV_per_atom": 118, "magnetic_order": "antiferromagnetic"}, "notes_on_the_results": {"notes": ["In the calculated order, spins are opposed in half of the Mn–Mn pairs at 5.71 Å and in none at 6.07 Å. The real crystal's pattern can be another.", "The easiest direction comes out as c. Spins along [110] cost 0.0105 meV per magnetic atom more, and along [1 −1 0], the hardest, 0.0608. The barrier between the first two is K = 0.0119 MJ/m³. K is less than semilocal functionals usually miss by in an insulator, so which direction is easier isn't settled. The order has less symmetry than the crystal, and this is for the domain whose spins are reversed by the shortest step along [1 −1 1] and kept by that along [111].", "In meV per magnetic atom, the energy along [110] less that along c is made of +0.0158 from spin–orbit coupling in second variation and −0.0053 from the dipolar fields between the atoms (without a sample's shape). Half the change in each element's spin–orbit energy is Zn −0.0006, Mn +0.0084, Se +0.0030, O +0.0052. That splits what two elements cause together equally between them, and would add up to the first part if second order were exact.", "Orbital moments projected on orthogonalised (Löwdin) atomic orbitals are all under 0.002 μB.", "The dipolar part is summed over the spin density of the run without spin–orbit coupling. It leaves out each atom's field on itself, taking an atom to be all the points that lie nearest to it. With touching spheres as the atoms, it would be −0.0026 meV per magnetic atom, in place of −0.0053.", "In its projected form, r²SCAN sees the spin density only along the direction that is being tested, so a tilt of the spins away from that direction has no exchange field.", "The finest k-mesh has 256 points, with a smearing of 0.05 eV. The directions are compared by their free energies at that smearing. The PAW data and the cutoff, of 594 eV, are the defaults of the DFT code."]}, "run_times": {"this_property": ["r²SCAN single point (24 atoms, 32 k-points, spin-polarised): 20 s on 4 vCPUs (Intel Xeon).", "NumPy and SciPy, dipolar sum over the spin density: 15 s on 4 vCPUs (Intel Xeon).", "r²SCAN single point with force-theorem magnetic anisotropy, continued from the converged state, 2 runs (24 atoms, 32 k-points, spin-polarised): 74 s and 3.9 min (256-point k-mesh for the non-self-consistent bands) on 4 vCPUs (Intel Xeon).", "Together these used 23 vCPU-minutes."]}}